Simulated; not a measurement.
{"formula": "YNi3Be2", "space_group": "P6/mmm", "property": "plasma frequency and Fermi velocity", "method": {"name": "r²SCAN", "program": "The DFT code and BoltzTraP2 26.3.1", "known_error": "In our tests on 28 metals, its plasma frequencies missed the measured ones by 13% in the median and were mostly too high, most of all in the magnets Fe and FeSn, at 1.7 and 2.6 times the measured."}, "notes": ["BoltzTraP2 interpolated the bands from 1400 irreducible k-points. The sums over the Fermi surface are at 300 K, without spin–orbit coupling. The plasma frequency is Drude's, unscreened. All electrons are taken to have one mean free path λ, which isn't calculated. Correlations that make electrons heavier are left out."], "structure": {"cell": {"a": 4.979, "c": 3.4}, "sites": [["Y", "1a", 0, 0, 0], ["Ni", "3g", 0.5, 0, 0.5], ["Be", "2c", "1/3", "2/3", 0]], "relaxed_in": "r²SCAN", "starting_structure": "a calculated one from the Alexandria database"}, "values": {"plasma_frequency_eV": 4.88, "rms_fermi_velocity_1e5_m_per_s": 5.14, "resistivity_times_mean_free_path_1e-16_ohm_m2": 11.4, "lowest_plasma_frequency_eV": 3.63, "highest_plasma_frequency_eV": 6.72, "resistivity_times_mean_free_path_along_best_axis_1e-16_ohm_m2": 6.99, "resistivity_times_mean_free_path_along_worst_axis_1e-16_ohm_m2": 16.6}, "ground_state": {"method": "r²SCAN", "program": "dft", "energy_above_hull_meV_per_atom": 0, "magnetic_order": "none"}, "notes_on_the_results": {"notes": ["The plasma frequency is 3.63 eV in the ab plane and 6.72 along c, with a root mean square of 4.88. On their own k-mesh, these sums have 0.42 states per eV and atom at the Fermi level.", "The resistivity times λ is 16.6 × 10⁻¹⁶ Ω m² in the ab plane and 6.99 along c, with a harmonic mean of 11.4."]}, "run_times": {"this_property": ["r²SCAN single point with band energies, 5 runs (6 atoms, 768 k-points): from 10 s (bands at 210 k-points) to 17 s (bands at 320 k-points) on 4 vCPUs (Intel Xeon), summing to 70 s.", "r²SCAN single point with band energies, 2 runs (6 atoms, 768 k-points): 8 s (bands at 560 k-points) and 12 s (bands at 1,400 k-points) on 16 vCPUs (Intel Xeon).", "BoltzTraP2, band interpolation and Boltzmann transport, 4 runs (6 atoms, 6 bands): from 6 s (112 irreducible k-points) to 18 s (1,400 irreducible k-points) on 4 vCPUs (AMD EPYC), summing to 39 s.", "Together these used 13 vCPU-minutes."]}}